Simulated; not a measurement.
{"material": "amorphous Sb₁₅Ge₉S₄₄Te₃₂", "nominal_atomic_percent": {"Ge": 9.0, "S": 44.0, "Sb": 15.0, "Te": 32.0}, "how_its_cells_were_made": "A learned potential (a NEP) cooled 6 melts of about 100 atoms (starting temperature 1200 K) at 0.7 K/ps, under 0.3 GPa, and another, PET-MAD, annealed them. VASP, in r²SCAN+rVV10 without spin, then relaxed each glass's atoms and volume at 0 K. The melts were cooled under a load, which was chosen to bring six trial glasses near their measured densities. So fast a quench leaves more disorder than a real glass has, and the composition may really crystallise or unmix.", "cell": "Number 2 of 6. One cell's values scatter about the glass's.", "atoms_in_the_cell": {"Ge": 9, "S": 45, "Sb": 16, "Te": 33}, "structure": {"method": "A learned potential's quench, last relaxed in r²SCAN+rVV10 by our DFT code.", "cubic_cell_side_angstrom": 14.638, "positions_angstrom": {"Ge": [[13.45, 3.69, 1.9], [1.62, 4.74, 11.06], [0.39, 0.21, 2.41], [13.29, 4.48, 9.12], [3.39, 0.02, 2.51], [6.24, 1.72, 1.9], [9.35, 0.36, 12.94], [1.14, 9.44, 6.6], [7.77, 4.38, 3.76]], "S": [[9.1, 9.34, 3.93], [7.16, 3.71, 1.73], [9.53, 2.06, 14.36], [0.44, 6.45, 11.79], [10.7, 0.63, 11.21], [2.79, 10.7, 5.93], [2.39, 3.55, 12.74], [1.07, 12.2, 12.41], [9.29, 3.05, 4.72], [4.4, 12.9, 1.79], [12.55, 10.13, 3.72], [13.36, 1.63, 2.89], [1.72, 8.55, 8.55], [4.11, 13.96, 12.43], [0.6, 3.46, 9.56], [2.91, 1.16, 9.76], [3.25, 12.07, 9.51], [10.06, 13.41, 14.36], [13.48, 0.1, 13.69], [12.28, 13.5, 4.86], [5.31, 1.58, 14.53], [3.69, 6.95, 13.6], [13.98, 14.53, 10.3], [11.26, 4.1, 1.82], [6.0, 4.9, 4.99], [13.51, 6.3, 7.89], [7.39, 14.63, 12.0], [4.58, 7.26, 6.88], [1.3, 9.93, 2.85], [7.66, 0.03, 2.29], [14.3, 3.42, 14.55], [4.07, 14.19, 6.9], [9.9, 12.38, 2.77], [1.94, 0.87, 0.96], [0.72, 7.66, 5.33], [14.24, 5.29, 3.17], [8.96, 6.18, 3.31], [4.69, 1.56, 3.49], [13.88, 13.0, 1.93], [12.19, 2.92, 8.0], [3.17, 4.4, 1.57], [3.27, 5.87, 10.03], [1.78, 14.4, 4.12], [13.73, 10.35, 6.9], [2.89, 3.04, 6.67]], "Sb": [[10.67, 11.24, 4.82], [4.67, 14.15, 9.31], [7.97, 10.9, 2.54], [0.84, 0.1, 12.25], [12.33, 13.56, 11.88], [3.44, 11.66, 11.92], [10.05, 0.48, 1.55], [6.0, 13.92, 14.02], [1.27, 6.19, 7.24], [2.07, 0.88, 7.43], [6.55, 7.29, 5.39], [10.96, 4.83, 4.16], [1.53, 5.14, 14.48], [14.33, 11.8, 4.05], [2.75, 7.81, 11.56], [4.24, 9.59, 7.79]], "Te": [[6.95, 10.54, 6.72], [5.71, 4.69, 11.54], [10.13, 8.74, 7.62], [12.92, 8.92, 10.68], [14.18, 9.94, 13.94], [6.48, 4.75, 8.88], [4.59, 8.23, 3.1], [13.86, 11.13, 9.2], [11.09, 12.16, 8.6], [12.31, 14.21, 7.15], [8.28, 4.14, 12.45], [12.01, 6.53, 13.23], [6.64, 7.45, 1.42], [2.49, 6.2, 3.0], [9.04, 1.31, 7.92], [6.4, 2.22, 7.69], [7.76, 10.82, 13.58], [11.85, 4.27, 11.28], [9.25, 6.99, 13.54], [10.21, 9.23, 10.35], [1.05, 3.88, 5.1], [13.17, 8.01, 0.9], [13.17, 2.52, 5.74], [9.1, 6.27, 7.01], [6.81, 10.98, 10.86], [5.78, 8.59, 13.72], [10.26, 9.7, 13.92], [6.11, 12.07, 4.59], [8.16, 13.17, 8.12], [7.96, 14.31, 5.59], [5.83, 8.46, 10.37], [1.74, 10.84, 0.77], [9.29, 4.83, 9.86]]}}, "density": {"method": "The volume that VASP's r²SCAN+rVV10 gave after the learned potential's quench.", "known_error": "It was about 4% under the measured density in 32 chalcogenide glasses and films.", "g_per_cm3": 4.37}, "thermal_conductivity": {"method": "Calculated by the harmonic theory of Allen and Feldman, in r²SCAN+rVV10 without spin, by our plane-wave PAW DFT code. That relaxed the cell's atoms again at its volume, to 0.003 eV/Å, and found its force constants by perturbation theory, at 300 eV and Γ. They were interpolated to 4×4×4 wavevectors. The long-ranged forces of the Born charges are left out in this cell, where the filled and empty levels at that k-point, which may be a defect's, lie within 0.5 eV, and the levels there are smeared by 0.05 eV. A mode's diffusivity sums its couplings to the others by the heat flux, and we gave that sum's delta function a Gaussian's standard deviation of 0.39 meV, which is four spacings of the lower half of the modes. The modes have Bose–Einstein statistics, and the structure is frozen at every temperature. Anharmonicity, the long free paths of sound waves, any electrons' heat and a film's interfaces are left out.", "known_error": "It usually reads low, and it failed its check on changes. For about 35 chalcogenide glasses and films at room temperature, it gave a median of about 0.75 of the measured value, and 0.6 to 1.15 for eight in ten. Most bulk selenides read about 0.7, as did Ge₂Sb₂Te₅, the best-measured film, while one laboratory's films and two Te-rich glasses mostly read high. It followed the changes among bulk Ge–Ga–Se glasses, but among like tellurides it did worse than assuming none. Other temperatures are unchecked, and many such glasses soften or crystallise below 600 K.", "at_300_k_w_per_m_k": 0.158, "along_x_y_and_z_at_300_k_w_per_m_k": [0.183, 0.136, 0.154], "by_temperature_w_per_m_k": {"100 K": 0.142, "150 K": 0.151, "200 K": 0.154, "250 K": 0.156, "300 K": 0.158, "400 K": 0.159, "500 K": 0.16, "600 K": 0.16}}, "run_times": ["r²SCAN+rVV10 relaxation, perturbation theory and Allen–Feldman sums in our DFT code (103 atoms): 844 s on 16 vCPUs (AMD EPYC)."]}